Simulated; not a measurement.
{"formula": "PbO", "space_group": "Cmce", "property": "relaxed structure and formation energy", "method": {"name": "r²SCAN+rVV10", "program": "dft", "known_error": "On layered crystals in our tests, it missed measured formation enthalpies by 0.08 eV per atom and volumes by 1.9% on average. Its competing phases and elements may have used any of our builds. Put on one zero, their energies agreed within 0.13 meV per atom in nine of ten, but about one magnetic run in fifty ended in another state."}, "notes": ["The values with spin–orbit coupling rest on a further run, with no atom moved. All the others leave it out. In our tests on four compounds of Pb, formation energies lay 0.12 eV per atom below measured enthalpies on average without the coupling, and 0.03 below with it.", "The hull is built from a list of measured and predicted phases of these elements, in the same method. Most of those were relaxed by a learned potential and then loosely by DFT, which in a few left the potential's cell as it was.", "Without spin–orbit coupling, which lowers free atoms of Tl, Pb, Bi and Po, the cohesive energy is too high.", "The formation energy is relative to fcc Pb and O₂ molecules.", "The gap in r²SCAN+rVV10 is typically 20 to 30% too narrow, by our tests.", "With spin–orbit coupling a gap in r²SCAN+rVV10 is usually too narrow, so it needn't be nearer the real one than the gap without."], "structure": {"cell": {"a": 4.867, "b": 5.093, "c": 12.068}, "sites": [["Pb", "8f", 0, 0.2405, 0.1352], ["O", "8f", 0, 0.1819, 0.3175]], "relaxed_in": "r²SCAN+rVV10", "before_relaxation": {"source": "a calculated one from the Open Quantum Materials Database", "space_group": "Cmce", "cell": {"a": 4.911, "b": 5.242, "c": 11.331}, "sites": [["Pb", "8f", 0, 0.213, 0.1292], ["O", "8f", 0, 0.1465, 0.3257]]}}, "values": {"formation_energy_eV_per_atom": -1.236, "energy_above_hull_meV_per_atom": 35, "cohesive_energy_eV_per_atom": 4.21, "band_gap_eV": 2.05, "gap_is_direct": false, "least_direct_gap_eV": 2.3, "density_g_per_cm3": 9.91, "volume_Å3_per_atom": 18.69, "magnetic_order": "none", "formation_energy_with_spin_orbit_eV_per_atom": -1.116, "band_gap_with_spin_orbit_eV": 1.94, "least_direct_gap_with_spin_orbit_eV": 2.17, "dimensions_of_bonding": 2, "is_polar": false, "nearest_neighbours_Å": {"Pb–O": 2.22}, "neighbours": {"Pb": "5 O (4 at 2.22 to 2.52 and 1 at 2.90 Å)", "O": "5 Pb (4 at 2.22 to 2.52 and 1 at 2.90 Å)"}, "shortest_distances_of_other_pairs_Å": {"Pb–Pb": 3.52}, "lowest_mixture_of_other_formulas": [{"formula": "Pb5O6", "space_group": "P2_1/c", "share_of_atoms": 0.917, "formation_energy_eV_per_atom": -1.172, "structure_is_by_analogy": true}, {"formula": "Pb", "share_of_atoms": 0.083}], "energy_above_that_mixture_meV_per_atom": -162}, "measured": ["Measured on PbO (tetragonal, P4/nmm): band gap 1.9 eV (indirect).", "Measured on PbO (phase not stated): band gap 2.8 eV.", "Measured on PbO (phase not stated): cohesive energy 661.5 kJ/mol (298 K).", "Measured on PbO (phase not stated): cohesive energy 661.5 kJ/mol (298.15 K, atomisation enthalpy at 298 K).", "Measured on PbO (phase not stated): cohesive energy 661.5 kJ/mol, or 3.428 eV per atom (standard enthalpy of atomisation at 298 K).", "Measured on PbO (phase not stated): density 9.53 g/cm³ (specific gravity; yellow lead oxide, sold as litharge).", "Measured on PbO (tetragonal, P4/nmm): density 9.43 g/cm³ (after shock compression).", "Measured on PbO (litharge, P4/nmm): density 9.14 g/cm³.", "Measured on PbO (phase not stated): formation enthalpy -217.86 kJ/mol (298 K).", "Measured on PbO (β (yellow)): formation enthalpy -51.94 kcal/mol, or -1.126 eV/atom (298 K).", "Measured on PbO (P4/nmm): smallest direct gap 2.84 eV (300 K, optical absorption).", "Measured on PbO (P4/nmm): volume 19.68 Å³/atom (77 K, diffraction).", "Measured on PbO (P4/nmm): volume 19.83 Å³/atom (295 K, diffraction).", "Measured on PbO (P4/nmm): volume 19.88 Å³/atom (300 K, diffraction)."], "notes_on_the_results": {"notes": ["DFT reaches this structure both by itself and after a learned potential has taken the relaxation's first steps. No distortion of lower symmetry was looked for, except any that an order of spins or orbitals brings, so the crystal may be unstable against one.", "Through its 5 O, Pb shares edges with 8 Pb, and corners with 4 Pb (Pb–O–Pb 150 to 154°).", "The strongest bonds, judged by their lengths, form layers, and the shortest contact between those is Pb–O at 3.85 Å.", "The crystal lies 35 meV per atom above another structure of this formula, a measured one (COD 9012701) in space group P4/nmm. That structure has a formation energy of −1.271 eV per atom and 19.9 Å³ per atom, and is listed with 4 atoms in its primitive cell. On its own mesh of k-points, that structure's gap is 1.6 eV in r²SCAN+rVV10.", "No moments survive from a start with parallel spins.", "The band gap is indirect, from Γ to a point near k = (0.39, 0.4, 0.01). The least direct gap lies at a point near k = (0.38, 0.38, 0). Here k is in the reciprocal axes of the conventional cell."]}, "run_times": {"relaxation_and_ground_state": ["The learned potential PET-MAD, first guess at the structure, which DFT may not use (8 atoms): 13 s on 4 vCPUs (AMD EPYC).", "r²SCAN+rVV10 single point, 3 runs (8 atoms): from 5 s (48 k-points) to 10 s (64 k-points, spin-polarised) on 4 vCPUs (AMD EPYC), summing to 24 s.", "r²SCAN+rVV10 relaxation, 3 runs (8 atoms): from 9 s (48 k-points, 6 steps) to 16 s (64 k-points, 9 steps) on 4 vCPUs, summing to 36 s.", "r²SCAN+rVV10 relaxation (8 atoms, 256 k-points, 6 steps): 10 s on 16 vCPUs (AMD EPYC).", "r²SCAN+rVV10 single point with band energies, 3 runs (8 atoms, 64 k-points): from 8 s (bands at 17 k-points) to 15 s (bands at 95 k-points) on 4 vCPUs, summing to 32 s.", "r²SCAN+rVV10+SOC single point with band energies, 2 runs (8 atoms, 48 k-points): 7 s (bands at 14 k-points) and 7 s (with a search for the band edges over many further k-points) on 16 vCPUs (AMD EPYC).", "Together these used 13 vCPU-minutes."]}}